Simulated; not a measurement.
{"material": "amorphous Zn₆₁In₃₂Al₇ oxide", "family": "amorphous oxide semiconductors", "design": {"base": "Zn", "second": "Al", "second_percent": 7, "third": "In", "third_percent": 32, "fourth": null, "fourth_percent": 0}, "nominal_atomic_percent": {"Al": 3.19, "In": 14.58, "O": 54.44, "Zn": 27.79}, "method": "One cell of this glass, which learned potentials quenched from the melt and DFT then relaxed. One cell's values scatter about the glass's. Springs kept the hot anions from pairing. So fast a quench leaves more disorder than a real glass has, and the composition may really crystallise or unmix. VASP then calculated the cells in r²SCAN+rVV10 at one k-point, without spin. A cell counts as relaxed if no force is over 0.15 eV/Å. A learned potential proposes how the ions follow a strain or a field, and directions in which it slides are pinned. That can leave one cell's modulus a fifth too high. The moduli are Voigt's averages, an upper bound. Neighbours are counted within 1.32 times the cation's usual distance to its three nearest anions, and their means are over the cations. The mean bond length averages each kind of bond's median. The formation energy is from the elements' crystals and molecules, whose runs had their own cutoff and k-meshes, with no correction. The electrons' responses are plain r²SCAN's. ε∞ is from our DFT code, by perturbation theory on a 3×3×3 mesh, with the cells as VASP had relaxed them. The ions' part of κ is VASP's, with Born charges from a finite field at one k-point. The spectrum is VASP's, of independent electrons on a 3×3×3 mesh, with the empty bands raised by HSE06's shift. Tauc's line is fitted where α is 30,000 to 200,000 per cm, and no gap is given where it ends well below the cells' lowest transitions. The index is at 633 nm, from our DFT code's ε∞, with that spectrum's dispersion.", "check_against_measurements": {"summary": "Against measurements on dense films and bulk glasses of oxides and oxynitrides, this method's mean error, and its root-mean-square error in a change, were: density 1% low and 5% (45 cases); Young's modulus 18% low and 21% (29 cases); index 1% high and 3% (34 cases); dielectric constant κ 3% low and 37% (76 cases); Tauc gap 13% low and 23% (31 cases, and 1 with no value). Over amorphous materials of all sorts, they were 1% high and 2% for 50 bond lengths, and 1% high and 13% for 53 coordination numbers. No formation energy or thermal conductivity was compared. Those cases had ε∞ from VASP's finite field at one k-point, so the index and κ with our DFT code's ε∞ haven't been compared with measurements.", "properties": {"density": {"bar": "met", "least_change_taken_as_resolved": "12%"}, "Young's modulus": {"bar": "missed, with an error in a change of 21% (23% among films), against a bar of 11% and 64% for predicting no change", "least_change_taken_as_resolved": "26%"}, "refractive index": {"bar": "missed, with an error in a change of 4.1% among films, against a bar of 3.5% and 19% for predicting no change", "least_change_taken_as_resolved": "7%"}, "dielectric constant κ": {"bar": "missed, with an error in a change of 37% (45% among films), against a bar of 15% and 90% for predicting no change", "least_change_taken_as_resolved": "57%"}, "mean bond length": {"bar": "missed, with an error in a change of 2.7% among films, against a bar of 2% and 22% for predicting no change", "least_change_taken_as_resolved": "4%"}, "mean coordination number": {"bar": "missed, with an error in a change of 13% (15% among films), against a bar of 10% and 69% for predicting no change", "least_change_taken_as_resolved": "17%"}}}, "atoms_in_the_cell": {"Al": 3, "In": 15, "O": 55, "Zn": 28}, "density_g_per_cm3": 5.854, "youngs_modulus_gpa": 100.61, "mean_coordination": 4.587, "mean_bond_length_angstrom": 2.04, "formation_energy_ev_per_atom": -1.737, "static_dielectric_constant": 13.433, "refractive_index": 2.131, "bulk_modulus_gpa": 108.083, "shear_modulus_gpa": 37.406, "electronic_dielectric_constant": 4.237, "hse06_gap_between_levels_at_gamma_ev": 2.048, "failures": [], "structure_from_the_learned_potential": {"cubic_cell_side_angstrom": 10.918, "positions_angstrom": {"Al": [[6.707, 5.262, 7.605], [0.377, 8.939, 2.367], [8.602, 5.068, 2.163]], "In": [[9.289, 10.192, 10.06], [8.834, 2.604, 8.271], [6.876, 9.934, 2.871], [8.532, 8.125, 7.955], [3.398, 10.685, 9.605], [10.243, 5.351, 7.039], [1.905, 2.328, 6.945], [6.127, 6.491, 2.53], [3.732, 2.542, 0.378], [4.837, 2.813, 7.929], [3.645, 8.407, 3.537], [6.393, 8.544, 5.746], [3.047, 0.012, 2.176], [4.408, 5.504, 5.179], [6.109, 8.986, 10.684]], "O": [[9.084, 3.376, 2.311], [9.477, 0.622, 8.249], [4.572, 1.59, 9.599], [9.551, 7.266, 6.343], [3.372, 2.171, 2.578], [7.013, 8.275, 1.593], [2.725, 4.255, 5.566], [10.768, 3.253, 7.394], [7.89, 0.634, 2.061], [6.293, 1.916, 4.104], [7.266, 10.794, 10.232], [7.92, 9.008, 4.398], [9.999, 9.039, 1.117], [8.741, 1.986, 5.341], [1.39, 8.699, 6.965], [8.102, 2.817, 10.245], [10.862, 7.826, 3.733], [5.166, 9.713, 8.821], [2.386, 0.924, 0.329], [3.87, 1.592, 6.487], [1.651, 4.782, 2.751], [7.557, 9.813, 7.071], [3.151, 4.588, 0.121], [6.815, 1.899, 7.602], [5.805, 4.576, 9.029], [2.839, 3.7, 8.336], [8.368, 4.691, 7.77], [4.39, 10.008, 0.635], [4.94, 10.142, 3.438], [5.845, 4.32, 6.354], [0.304, 10.652, 2.838], [4.531, 9.306, 6.162], [1.088, 2.102, 4.97], [10.173, 0.894, 0.155], [10.61, 4.96, 5.032], [6.698, 7.039, 7.392], [1.626, 0.798, 8.501], [3.922, 6.539, 7.169], [4.855, 7.327, 10.105], [2.101, 8.827, 1.983], [2.373, 8.837, 9.779], [5.75, 2.79, 0.998], [10.349, 8.963, 8.758], [10.553, 10.415, 5.85], [2.611, 10.385, 4.242], [8.034, 8.191, 9.968], [9.891, 5.947, 1.336], [0.411, 3.44, 10.782], [4.811, 4.774, 3.191], [0.938, 5.929, 8.389], [4.156, 7.113, 1.858], [2.656, 6.965, 4.684], [5.416, 7.241, 4.405], [7.969, 5.918, 3.55], [7.234, 5.416, 1.064]], "Zn": [[8.817, 7.503, 0.726], [5.213, 2.892, 2.947], [6.899, 1.403, 0.341], [0.424, 4.73, 1.329], [4.442, 5.544, 10.018], [1.53, 4.433, 9.608], [4.869, 7.888, 8.221], [8.977, 7.313, 4.317], [0.857, 1.47, 10.183], [4.137, 0.114, 5.293], [0.359, 10.45, 7.698], [8.828, 0.207, 6.302], [0.868, 0.228, 4.582], [6.793, 2.622, 5.768], [9.706, 0.1, 1.877], [3.325, 5.383, 2.005], [1.011, 6.053, 4.159], [3.315, 8.238, 0.419], [6.526, 0.093, 8.334], [10.337, 3.064, 5.282], [3.016, 8.135, 6.302], [6.755, 4.119, 10.716], [1.117, 7.895, 8.746], [2.29, 3.221, 3.892], [9.572, 2.722, 0.545], [2.443, 5.313, 7.204], [8.096, 2.102, 3.416], [0.066, 8.529, 5.597]]}}, "structure_relaxed_by_dft": {"cubic_cell_side_angstrom": 10.859, "positions_angstrom": {"Al": [[6.653, 5.257, 7.534], [0.356, 8.806, 2.337], [8.63, 5.053, 2.166]], "In": [[9.212, 10.119, 10.034], [8.778, 2.596, 8.206], [6.997, 9.923, 2.881], [8.414, 8.083, 7.906], [3.335, 10.682, 9.534], [10.158, 5.319, 6.992], [1.924, 2.31, 6.847], [6.12, 6.409, 2.554], [3.685, 2.604, 0.355], [4.83, 2.807, 7.896], [3.695, 8.373, 3.506], [6.324, 8.612, 5.6], [2.712, 0.029, 2.062], [4.379, 5.419, 5.154], [6.022, 8.949, 10.716]], "O": [[9.146, 3.373, 2.291], [9.414, 0.616, 8.209], [4.567, 1.616, 9.579], [9.477, 7.213, 6.329], [3.299, 2.134, 2.5], [6.971, 8.239, 1.644], [2.698, 4.171, 5.525], [10.727, 3.235, 7.343], [7.956, 0.679, 2.052], [6.286, 1.863, 4.036], [7.219, 10.739, 10.26], [8.037, 8.952, 4.398], [9.896, 9.014, 1.146], [8.697, 1.995, 5.313], [1.357, 8.648, 6.938], [8.005, 2.845, 10.158], [10.804, 7.767, 3.739], [5.126, 9.771, 8.916], [2.308, 0.99, 0.224], [3.892, 1.555, 6.457], [1.678, 4.776, 2.699], [7.466, 9.791, 7.019], [3.118, 4.653, 0.021], [6.782, 1.895, 7.556], [5.754, 4.573, 8.949], [2.82, 3.658, 8.279], [8.304, 4.665, 7.713], [4.328, 9.982, 0.871], [5.293, 9.839, 3.983], [5.807, 4.272, 6.297], [0.504, 10.591, 2.735], [4.459, 9.124, 6.415], [1.099, 2.035, 4.891], [10.13, 0.895, 0.115], [10.573, 4.939, 4.988], [6.626, 7.023, 7.321], [1.627, 0.79, 8.363], [3.86, 6.371, 7.357], [4.761, 7.34, 10.032], [2.059, 8.628, 1.968], [2.268, 8.884, 9.799], [5.704, 2.853, 0.993], [10.24, 8.899, 8.706], [10.497, 10.368, 5.774], [2.759, 10.29, 4.151], [7.928, 8.148, 9.926], [9.911, 5.984, 1.384], [0.363, 3.436, 10.675], [4.761, 4.712, 3.158], [0.888, 5.915, 8.342], [4.213, 7.097, 1.873], [2.69, 6.901, 4.68], [5.418, 7.111, 4.447], [7.931, 5.786, 3.583], [7.291, 5.448, 1.047]], "Zn": [[8.708, 7.436, 0.721], [5.148, 2.826, 2.93], [6.808, 1.458, 0.308], [0.44, 4.683, 1.294], [4.191, 5.624, 9.493], [1.504, 4.435, 9.535], [4.889, 7.984, 8.133], [8.921, 7.201, 4.328], [0.793, 1.516, 9.984], [4.206, 0.019, 5.384], [0.322, 10.376, 7.649], [8.762, 0.202, 6.239], [0.978, 0.129, 4.586], [6.742, 2.58, 5.71], [9.773, 0.152, 1.864], [3.342, 5.383, 1.897], [1.027, 6.035, 4.097], [3.288, 8.169, 0.416], [6.506, 0.123, 8.34], [10.311, 3.038, 5.224], [2.956, 7.954, 6.332], [6.67, 4.205, 10.636], [1.087, 7.872, 8.738], [2.26, 3.203, 3.809], [9.477, 2.706, 0.491], [2.311, 5.247, 7.103], [8.089, 2.15, 3.384], [0.015, 8.464, 5.593]]}}, "run_times": ["r²SCAN response to a field in our DFT code, 4 runs (101 atoms): 27 to 31 s each on one H100."]}